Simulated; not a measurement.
{"formula": "C12H12CaN2O8", "space_group": "P2_1/c", "property": "one free layer's structure and bands, and the energy to peel it off the crystal", "method": {"name": "r²SCAN+rVV10, with HSE06 for the gap that is marked so", "program": "dft", "known_error": "In our tests its exfoliation energies lay within the wide scatter of measurements for three crystals and 35% under the one measurement for a fourth, the gaps of 11 monolayers were on average a fifth narrower than tunnelling spectra give on a substrate (which itself narrows them), and the ionisation energies of three dichalcogenides were within 0.15 eV of the usual values on a substrate, so that with the narrow gaps their affinities came out 0.4 to 0.6 eV too large, while wide-gap BN's ionisation energy was 1.5 eV too small. Those tests were all without HSE06."}, "notes": ["The layers touch through hydrogen atoms and may be held by hydrogen bonds, which hold none of the crystals in our tests.", "X lies along the layer's a, and Y along its b.", "Here k is in the reciprocal vectors of the layer's cell.", "The layer's values leave out spin–orbit coupling.", "The shortest contact between the crystal's layers is O–H.", "The layer was relaxed with about 14 Å of vacuum between its images, keeping its symmetry, and wasn't tested for distortions or unstable vibrations. Its cell is converged to about 0.3% by its stress, with any steps made between relaxations in fixed cells.", "The space group and the ground state are the bulk crystal's, as are the sizes of the errors in the later notes, though their warnings about the method hold for the layer too.", "The remaining notes are on the crystal's structure and ground state.", "The gap in r²SCAN+rVV10 is typically 20 to 30% too narrow, by our tests."], "caution": "Some of these results are doubtful; see the notes after them.", "structure": {"free_layer": {"layer_group_in_its_standard_setting": "p2_1/b11", "cell": {"a": 8.766, "b": 9.825, "gamma": 90.0}, "columns": ["element", "x", "y", "height_Å"], "atoms": [["Ca", 0.0, 0.5, 0.0], ["Ca", 0.5, 0.0, 0.0], ["C", 0.3577, 0.4163, -2.88], ["C", 0.8577, 0.0837, -2.88], ["C", 0.4632, 0.3345, -2.254], ["C", 0.9632, 0.1655, -2.254], ["C", 0.4794, 0.6121, -2.052], ["C", 0.9794, 0.8879, -2.052], ["C", 0.0789, 0.1081, -1.483], ["C", 0.5789, 0.3919, -1.483], ["C", 0.0875, 0.9665, -1.425], ["C", 0.5875, 0.5335, -1.425], ["C", 0.1823, 0.1949, -0.642], ["C", 0.6823, 0.3051, -0.642], ["C", 0.3177, 0.6949, 0.642], ["C", 0.8177, 0.8051, 0.642], ["C", 0.4125, 0.4665, 1.425], ["C", 0.9125, 0.0335, 1.425], ["C", 0.4211, 0.6081, 1.483], ["C", 0.9211, 0.8919, 1.483], ["C", 0.0206, 0.1121, 2.052], ["C", 0.5206, 0.3879, 2.052], ["C", 0.0368, 0.8345, 2.254], ["C", 0.5368, 0.6655, 2.254], ["C", 0.1423, 0.9163, 2.88], ["C", 0.6423, 0.5837, 2.88], ["O", 0.2572, 0.63, -3.26], ["O", 0.7572, 0.87, -3.26], ["O", 0.4905, 0.9568, -2.373], ["O", 0.9905, 0.5432, -2.373], ["O", 0.148, 0.3184, -0.516], ["O", 0.648, 0.1816, -0.516], ["O", 0.2943, 0.1386, -0.092], ["O", 0.7943, 0.3614, -0.092], ["O", 0.2057, 0.6386, 0.092], ["O", 0.7057, 0.8614, 0.092], ["O", 0.352, 0.8184, 0.516], ["O", 0.852, 0.6816, 0.516], ["O", 0.0095, 0.4568, 2.373], ["O", 0.5095, 0.0432, 2.373], ["O", 0.2428, 0.13, 3.26], ["O", 0.7428, 0.37, 3.26], ["N", 0.363, 0.5539, -2.744], ["N", 0.863, 0.9461, -2.744], ["N", 0.137, 0.0539, 2.744], ["N", 0.637, 0.4461, 2.744], ["H", 0.2626, 0.3796, -3.465], ["H", 0.7626, 0.1204, -3.465], ["H", 0.4087, 0.9201, -2.903], ["H", 0.9087, 0.5799, -2.903], ["H", 0.0878, 0.5764, -2.782], ["H", 0.5878, 0.9236, -2.782], ["H", 0.4534, 0.225, -2.339], ["H", 0.9534, 0.275, -2.339], ["H", 0.4756, 0.7217, -1.994], ["H", 0.9756, 0.7783, -1.994], ["H", 0.1738, 0.9154, -0.831], ["H", 0.6738, 0.5846, -0.831], ["H", 0.3262, 0.4154, 0.831], ["H", 0.8262, 0.0846, 0.831], ["H", 0.0244, 0.2217, 1.994], ["H", 0.5244, 0.2783, 1.994], ["H", 0.0466, 0.725, 2.339], ["H", 0.5466, 0.775, 2.339], ["H", 0.4122, 0.0764, 2.782], ["H", 0.9122, 0.4236, 2.782], ["H", 0.0913, 0.4201, 2.903], ["H", 0.5913, 0.0799, 2.903], ["H", 0.2374, 0.8796, 3.465], ["H", 0.7374, 0.6204, 3.465]], "relaxed_in": "r²SCAN+rVV10"}, "bulk_crystal": {"cell": {"a": 7.77, "b": 9.825, "c": 8.766, "beta": 94.91}, "sites": [["Ca", "2a", 0, 0, 0], ["C", "4e", 0.0897, 0.2065, 0.3138], ["C", "4e", 0.1868, 0.5147, 0.9429], ["C", "4e", 0.1997, 0.1265, 0.4317], ["C", "4e", 0.2775, 0.5825, 0.0618], ["C", "4e", 0.3117, 0.194, 0.5384], ["C", "4e", 0.4025, 0.1232, 0.6541], ["O", "4e", 0.018, 0.1435, 0.2015], ["O", "4e", 0.0753, 0.1681, 0.8372], ["O", "4e", 0.2962, 0.5661, 0.5414], ["O", "4e", 0.4643, 0.5794, 0.2809], ["N", "4e", 0.3818, 0.5131, 0.1665], ["H", "4e", 0.1031, 0.5725, 0.8611], ["H", "4e", 0.2718, 0.6913, 0.0805], ["H", "4e", 0.3266, 0.1968, 0.0331], ["H", "4e", 0.3515, 0.5767, 0.4452], ["H", "4e", 0.38, 0.5162, 0.6113], ["H", "4e", 0.4903, 0.1707, 0.7405]], "relaxed_in": "r²SCAN+rVV10", "starting_structure": "a measured one from the Crystallography Open Database"}}, "values": {"exfoliation_energy_meV_per_Å2": 28.7, "exfoliation_energy_meV_per_atom": 35, "exfoliation_energy_without_relaxing_the_layer_meV_per_Å2": 35.9, "layer_band_gap_eV": 3.12, "layer_gap_is_direct": null, "layer_least_direct_gap_eV": 3.15, "layer_least_direct_gap_at": "a point near k = (0.37, 0.12)", "layer_band_gap_hse06_eV": 3.94, "layer_ionisation_energy_eV": 6.08, "layer_electron_affinity_eV": 2.96, "layer_magnetic_order": "none", "layer_thickness_between_outermost_nuclei_Å": 6.93, "layer_strain_when_freed_percent": 0.0, "layer_spacing_in_the_crystal_Å": 7.74, "shortest_contact_between_layers_Å": 1.74}, "ground_state": {"method": "r²SCAN+rVV10", "program": "dft", "energy_above_hull_meV_per_atom": 266, "magnetic_order": "none"}, "notes_on_the_results": {"notes": ["The layer changes its shape when it's freed, with atoms moving by up to 0.7 Å.", "The layer's gap comes out indirect, with its valence top at a point 0.5 of the way from Γ to Y and its conduction bottom at a point 0.8 of the way from Γ to X, but by under 0.1 eV, too little for the method to settle.", "In HSE06, by the DFT code, at the same positions and without spin–orbit coupling, the layer's gap is 3.94 eV, direct or nearly so. The crystal's gap in HSE06 is 3.89 eV."]}, "run_times": {"this_property": ["r²SCAN+rVV10 single point, 16 runs (70 atoms): from 11 s to 22 s (both of those: 36 k-points) on 16 vCPUs (AMD EPYC), summing to 4.3 min.", "r²SCAN+rVV10 relaxation in a fixed cell, 5 runs (70 atoms): from 33 s (36 k-points, 9 steps) to 70 s (9 k-points, cell with vacuum, 12 steps) on 16 vCPUs (AMD EPYC), summing to 4.2 min.", "r²SCAN+rVV10 single point with band energies, 3 runs (70 atoms, 9 k-points, cell with vacuum): from 33 s (bands at 20 k-points) to 66 s (bands at 39 k-points) on 16 vCPUs (AMD EPYC), summing to 2.4 min.", "HSE06 single point with band energies, 2 runs (70 atoms, bands at 3 k-points): 26 s (8 k-points) and 63 s (4 k-points, cell with vacuum) on 32 vCPUs (AMD EPYC).", "Together these used 3.7 vCPU-hours."]}}